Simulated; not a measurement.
{"formula": "Ni9GaAs2", "space_group": "P4/mmm", "property": "plasma frequency and Fermi velocity", "method": {"name": "r²SCAN", "program": "The DFT code and BoltzTraP2 26.3.1", "known_error": "In our tests on 28 metals, its plasma frequencies missed the measured ones by 13% in the median and were mostly too high, most of all in the magnets Fe and FeSn, at 1.7 and 2.6 times the measured."}, "notes": ["BoltzTraP2 interpolated the bands from 355 irreducible k-points. The sums over the Fermi surface are at 300 K, without spin–orbit coupling. The plasma frequency is Drude's, unscreened. All electrons are taken to have one mean free path λ, which isn't calculated. Correlations that make electrons heavier are left out."], "structure": {"cell": {"a": 3.542, "c": 10.629}, "sites": [["Ni", "1a", 0, 0, 0], ["Ni", "2e", 0, 0.5, 0.5], ["Ni", "2g", 0, 0, 0.3361], ["Ni", "4i", 0, 0.5, 0.1682], ["Ga", "1c", 0.5, 0.5, 0], ["As", "2h", 0.5, 0.5, 0.3289]], "relaxed_in": "r²SCAN", "starting_structure": "a calculated one from the Alexandria database"}, "values": {"plasma_frequency_eV": 2.35, "rms_fermi_velocity_1e5_m_per_s": 2.38, "resistivity_times_mean_free_path_1e-16_ohm_m2": 23.0, "lowest_plasma_frequency_eV": 1.93, "highest_plasma_frequency_eV": 2.53, "resistivity_times_mean_free_path_along_best_axis_1e-16_ohm_m2": 20.4, "resistivity_times_mean_free_path_along_worst_axis_1e-16_ohm_m2": 30.9}, "ground_state": {"method": "r²SCAN", "program": "dft", "energy_above_hull_meV_per_atom": 37, "magnetic_order": "none"}, "notes_on_the_results": {"notes": ["The plasma frequency is 2.53 eV in the ab plane and 1.93 along c, with a root mean square of 2.35. On their own k-mesh, these sums have 0.41 states per eV and atom at the Fermi level.", "The resistivity times λ is 20.4 × 10⁻¹⁶ Ω m² in the ab plane and 30.9 along c, with a harmonic mean of 23.0."]}, "run_times": {"this_property": ["r²SCAN single point with band energies (12 atoms, 324 k-points, bands at 60 k-points): 20 s on 4 vCPUs (AMD EPYC).", "r²SCAN single point with band energies, 4 runs (12 atoms, 324 k-points): from 8 s (bands at 355 k-points) to 20 s (bands at 320 k-points) on 16 vCPUs (AMD EPYC), summing to 50 s.", "BoltzTraP2, band interpolation and Boltzmann transport, 3 runs (12 atoms, 11 bands): from 5 s (60 irreducible k-points) to 7 s (355 irreducible k-points) on 4 vCPUs (AMD EPYC), summing to 17 s.", "Together these used 16 vCPU-minutes."]}}